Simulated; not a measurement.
{"formula": "TiSn2V2S6", "space_group": "C2/m", "property": "altermagnetism and spin splitting", "method": {"name": "r²SCAN", "program": "dft", "known_error": "Its classing of a given order agreed with a second analysis for all 137 antiferromagnets in our tests, so it is as sure as the calculated order and structure."}, "notes": ["These values belong to the calculated collinear order, which may well not be the real one, and another order would have others.", "The values leave out spin–orbit coupling.", "The remaining notes are on the crystal's structure and ground state.", "Without a U, r²SCAN can turn an insulating sulfide or selenide with moments into a metal, as r²SCAN did GaV₄S₈ in our tests, though most such metals had no gap in HSE06 either.", "r²SCAN can give a metal moments that are too large, or that the real one lacks, and can choose the wrong order."], "caution": "The crystal's structure or ground state is in some doubt; see the notes after the results.", "structure": {"cell": {"a": 6.036, "b": 10.342, "c": 7.694, "beta": 104.84}, "sites": [["Ti", "2a", 0, 0, 0], ["Sn", "4h", 0, 0.287, 0.5], ["V", "4g", 0, 0.3465, 0], ["S", "4i", 0.3921, 0, 0.1977], ["S", "8j", 0.1057, 0.1673, 0.8187]], "relaxed_in": "r²SCAN", "starting_structure": "a calculated one from the Alexandria database"}, "values": {"is_altermagnet": false, "largest_spin_moment_within_a_sphere_μB": 1.76}, "ground_state": {"method": "r²SCAN", "program": "dft", "energy_above_hull_meV_per_atom": 82, "magnetic_order": "antiferromagnetic"}, "notes_on_the_results": {"notes": ["In the calculated order, spins are parallel out to 3.18 Å, and opposed in half of the V–V pairs at 3.62 Å. The real crystal's pattern can be another.", "It isn't an altermagnet, since a translation takes one spin's atoms to the other's, which makes the two spins' bands the same at every k-point. None of the orders that were searched is one.", "The remaining notes are on the crystal's structure and ground state.", "In its magnetic order, a distortion strains the crystal by up to 0.6% and shifts atoms by up to 0.03 Å, which is averaged out in the structure that is given."]}}